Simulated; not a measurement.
{"formula": "Pm6IrO12", "space_group": "R-3", "property": "effective masses", "method": {"name": "r²SCAN without spin–orbit coupling or phonons, as the bare bands' conductivity masses, averaged over each edge's carriers at 300 K", "program": "Our DFT code and BoltzTraP2 26.3.1"}, "notes": ["A carrier's mass is the harmonic mean over directions.", "The distance to the next band is the least at one k-point, among the states within 0.1 eV of the edge.", "The masses are averaged over magnetic domains.", "Spin–orbit coupling on its heavy atoms can change the masses markedly.", "Real 4f levels, which are left out, can lie within the gap, and then take the place of a band edge.", "The moments are held in their order, which a real crystal may have lost at 300 K. Another order, even of nearly the same energy, can halve or double a heavy mass.", "The remaining notes are on the crystal's structure and ground state.", "Pm is calculated as trivalent, with its 4f electrons held in the core, so their moment and levels are left out. Its PAW file is pslibrary's, regenerated with an added f projector that was set by agreement with VASP.", "With spin–orbit coupling a gap in r²SCAN is usually too narrow, so it needn't be nearer the real one than the gap without.", "The ground state's values with spin–orbit coupling are our DFT code's without it, plus the changes that VASP finds in r²SCAN, since our DFT code can't add it with our PAW files that hold 4f electrons in the core.", "The magnetic orders were compared without spin–orbit coupling, which is strong on Ir, and can change which is lowest.", "r²SCAN can choose the wrong magnetic order, or give one to a crystal that really has none."], "caution": "Some of these results are doubtful; see the notes after them.", "values": {"electron_mass_mₑ": 28, "electron_masses_by_direction_mₑ": {"in the ab plane": 27, "along c": 33}, "electron_density_of_states_mass_mₑ": 13, "effective_density_of_conduction_states_at_300_K_per_cm3": 1.2e+21, "distance_to_the_next_conduction_band_of_its_spin_eV": 0.01, "hole_mass_mₑ": 5.8, "hole_masses_by_direction_mₑ": {"in the ab plane": 5.1, "along c": 8.2}, "hole_density_of_states_mass_mₑ": 6.5, "effective_density_of_valence_states_at_300_K_per_cm3": 4.1e+20, "distance_to_the_next_valence_band_of_its_spin_eV": 0.01}, "structure": {"cell": {"a": 10.06, "c": 9.643}, "sites": [["Pm", "18f", 0.0461, 0.2567, 0.6451], ["Ir", "3a", 0, 0, 0], ["O", "18f", 0.0366, 0.226, 0.4033], ["O", "18f", 0.0425, 0.1817, 0.892]], "relaxed_in": "r²SCAN", "starting_structure": "a calculated one from the Alexandria database"}, "ground_state": {"method": "r²SCAN", "program": "our DFT code", "energy_above_hull_meV_per_atom": 0, "magnetic_order_without_4f_moments": "antiferromagnetic"}, "notes_on_the_results": {"notes": ["The gap of these bands, 1.09 eV, is well under HSE06's, 2.14, so their edges may be other states than the real ones, or have other shapes.", "The magnetic cell is twice as large as the crystal's primitive cell. That folds the bands, so the next band can be the same one, brought from another wavevector.", "The remaining notes are on the crystal's structure and ground state.", "The ground state's band edges weren't searched for again with spin–orbit coupling, so its gap with that may be too wide.", "Without a U, the gap in r²SCAN of a compound with moments on an open d shell can be several times too narrow."], "on_the_method": {"known_error": "We have no test on magnets or on bands as narrow as its electrons' and holes', whose masses depend strongly on the functional, and whose real carriers often hop as small polarons."}}, "run_times": {"this_property": ["Our DFT code, r²SCAN single point with band energies, 6 runs (38 atoms, 80 k-points, spin-polarised): from 1.9 min (bands at 71 k-points) to 4.5 min (bands at 160 k-points) on 16 vCPUs (Intel Xeon), summing to 19 min.", "BoltzTraP2, band interpolation and Boltzmann transport (38 atoms, 22 bands, 320 irreducible k-points): 8 s on 4 vCPUs (AMD EPYC).", "Together these used 5.0 vCPU-hours."]}}